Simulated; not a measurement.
{"formula": "ZnGeAsP", "space_group": "I2_12_12_1", "property": "band gap's change with temperature", "method": {"name": "the non-adiabatic theory of Allen, Heine and Cardona, with r²SCAN's electrons and harmonic phonons from displaced atoms in a supercell, and a learned potential's thermal expansion", "program": "VASP 6.6.1, with our DFT code for the Born charges, the electronic permittivity and the expansion's effect on the gap; UPET 0.3.1 for the learned potentials; phonopy 4.13.0 to test the phonons; and our own scripts for the force constants, the longest polar waves, Fröhlich's estimate and the expansion", "known_error": "In our tests on tetrahedral group IV, III–V and II–VI semiconductors, 12 slopes near 300 K were typically 12% off measurement, mostly too gentle, and 15 zero-point shifts 40% off (most against the values in Miglio et al., arXiv:2011.12765), mostly too large in size, but other crystals may err far more: in LiH the method missed nearly all of the gap's measured fall from 0 to 300 K."}, "notes": ["Each shift, and each change of the cell, is from the static crystal, whose atoms are at rest. A band edge's shift is positive upward in energy. The edges' wave vectors are the ground state's, and a real or warm crystal may order its valleys otherwise. Excitons, spin–orbit coupling and the phonons' anharmonicity are left out.", "The thermal expansion is by the quasi-harmonic approximation to first order, in the learned potential PET-OMAD, on a structure that the potential relaxed and DFT didn't. Its strains are put on the cell that is given, and DFT gives their effect on the gap.", "Such potentials' expansions are typically 10 to 20% off measurement, and sometimes far more, and they often err on which axis expands more.", "The phonons were calculated in one supercell, of 64 atoms and with one wave vector for its electrons, and interpolated to a mesh of 16×16×16, with a correction for longer polar waves.", "Fröhlich's binding, αħω, is what the field of the polar phonons alone would give a carrier at its band edge, and is only for comparison. Its mass is the square of the mean of √m over directions and over the edge's bands, a polar phonon's energy from the edge.", "A band edge's k is in the reciprocal vectors of the cell that is given.", "The gap at 300 K is the ground state's gap plus the shift, so it has that gap's error.", "The remaining notes are on the crystal's structure and ground state.", "The gap in r²SCAN is typically 20 to 30% too narrow, by our tests."], "caution": "Some of these results are doubtful; see the notes after them.", "values": {"slope_at_300_K_meV_per_K": -0.33, "zero_point_shift_meV": -60, "shift_at_300_K_meV": -124, "change_from_0_to_300_K_meV": -64, "band_gap_at_300_K_in_r²SCAN_eV": 1.07, "by_vibrations_at_a_fixed_lattice": {"slope_at_300_K_meV_per_K": -0.29, "zero_point_shift_meV": -48, "shift_at_300_K_meV": -107}, "by_thermal_expansion": {"slope_at_300_K_meV_per_K": -0.04, "zero_point_shift_meV": -11, "shift_at_300_K_meV": -17}, "valence_edge_at_a_fixed_lattice": {"at": "Γ", "slope_at_300_K_meV_per_K": 0.08, "zero_point_shift_meV": 17, "shift_at_300_K_meV": 32}, "conduction_edge_at_a_fixed_lattice": {"at": "the zone-boundary point k = (0.5, 0.5, 0)", "slope_at_300_K_meV_per_K": -0.21, "zero_point_shift_meV": -32, "shift_at_300_K_meV": -74}, "frohlich_coupling": {"hole": 0.12, "electron": 0.095}, "frohlich_binding_meV": {"hole": 5, "electron": 4}, "frohlich_mass_m_e": {"hole": 0.39, "electron": 0.24}, "mean_electronic_permittivity": 11.8, "mean_static_permittivity": 13.4, "mean_polar_phonon_meV": 39, "mean_phonon_meV": 26, "rms_displacement_along_one_axis_pm": {"P": {"0 K": 4.8, "300 K": 8.3}, "Zn": {"0 K": 4.6, "300 K": 9.9}, "Ge": {"0 K": 4.0, "300 K": 8.2}, "As": {"0 K": 4.0, "300 K": 8.3}}, "volume_change_in_a_learned_potential_percent": {"0 K": 0.48, "300 K": 0.8}, "axes_change_at_300_K_in_a_learned_potential_percent": {"a": 0.23, "b": 0.25, "c": 0.31}}, "structure": {"cell": {"a": 5.535, "b": 5.574, "c": 10.973}, "sites": [["Zn", "4c", 0, 0.25, 0.1167], ["Ge", "4c", 0, 0.25, 0.6223], ["As", "4a", 0.7532, 0, 0.25], ["P", "4b", 0.25, 0.9919, 0]], "relaxed_in": "r²SCAN", "starting_structure": "a calculated one from the Materials Project"}, "ground_state": {"method": "r²SCAN", "program": "our DFT code", "energy_above_hull_meV_per_atom": 7, "band_gap_eV": 1.19, "magnetic_order": "none"}, "notes_on_the_results": {"notes": ["A second learned potential, PET-MAD, gives its own expansion, likewise of a structure that it relaxed, which moves the gap by −10 meV at 0 K and −19 meV at 300 K, with a slope of −0.047 meV/K.", "Halving that mesh moves the shifts at 0 and 300 K by 3 and 1 meV, and the slope by 0.01 meV/K.", "Another valley lies close to the conduction edge, and may shift differently.", "In VASP's runs for the vibrations, the gap between the wave vectors of the ground state's edges is 1.19 eV before any shift."]}, "run_times": {"this_property": ["Our DFT code, r²SCAN single point, 8 runs (8 atoms): from 11 s (128 k-points) to 19 s (245 k-points) on 4 vCPUs (Intel Xeon), summing to 2.1 min.", "Our DFT code, r²SCAN DFPT permittivity and Born charges with their ground state (8 atoms, 128 k-points, 1,728-point k-mesh for the field's response in a reduced basis): 6.8 min on 16 vCPUs (AMD EPYC).", "The learned potential PET-OMAD, relaxation, and quasi-harmonic phonons in supercells (8-atom unit cell): 46 s on 4 vCPUs (AMD EPYC).", "Our DFT code, r²SCAN single point with band energies, 10 runs (8 atoms): from 10 s (72 k-points, bands at 24 k-points) to 34 s (72 k-points, bands at 30 k-points) on 4 vCPUs, summing to 2.4 min.", "The learned potential PET-MAD, relaxation, and quasi-harmonic phonons in supercells (8-atom unit cell): 75 s on 4 vCPUs (AMD EPYC)."]}}